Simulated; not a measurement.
{"formula": "MgPtTaO6", "space_group": "P4_2nm", "property": "magnetic moments under pressure", "method": {"name": "r²SCAN, from cells of slightly less and more volume with the shape and atoms relaxed, at 0 K", "program": "dft", "known_error": "In our tests of r²SCAN on three strongly magnetic metals, the net moment's fall with pressure was within 12% of the measured one in two of them, but three times too small in YFe₂, and in 29 crystals whose d ln m/d ln V was 1 or more, another meta-GGA found no magnetic order in half, and typically differed by a factor of two in the rest."}, "notes": ["The values leave out spin–orbit coupling.", "The remaining notes are on the crystal's structure and ground state.", "Without a U, r²SCAN can turn an insulating oxide or halide with moments into a metal.", "r²SCAN can give a metal moments that are too large, or that the real one lacks, and can choose the wrong order."], "structure": {"cell": {"a": 4.663, "c": 9.233}, "sites": [["Mg", "2a", 0, 0, 0], ["Pt", "2a", 0, 0, 0.3316], ["Ta", "2a", 0, 0, 0.669], ["O", "4c", 0.1888, 0.1888, 0.4996], ["O", "4c", 0.1979, 0.1979, 0.1715], ["O", "4c", 0.2036, 0.2036, 0.8243]], "relaxed_in": "r²SCAN", "starting_structure": "a calculated one from the Alexandria database"}, "values": {"log_moment_slope_with_log_volume": 0.34, "hydrostatic_bulk_modulus_GPa": 196}, "ground_state": {"method": "r²SCAN", "program": "dft", "energy_above_hull_meV_per_atom": 78, "magnetic_order": "ferromagnetic"}, "notes_on_the_results": {"notes": ["With 2% less and more volume (steps of 0.02 in ln V), and the shape and atoms relaxed, in the same magnetic order, the pressure changes by +4.09 and −3.73 GPa, which is a bulk modulus of 196 GPa. Each 1% of volume changes a by 0.38% and c by 0.23%.", "The integral of the spin density's size, which is 0.12 μB per atom, changes by −0.70% when squeezed and by +0.67% when stretched, so d ln m/d ln V is 0.34. The net moment changes by −0.002 and +0.001 μB per formula unit.", "The remaining notes are on the crystal's structure and ground state.", "Spin–orbit coupling takes the ground state's density of states at the Fermi level from 0.27 to 0.47 per eV per atom.", "Spin–orbit coupling takes the ground state's largest spin moment from 0.29 to 0.20 μB."]}, "run_times": {"this_property": ["r²SCAN relaxation in a fixed cell, 5 runs (18 atoms, 432 k-points, spin-polarised): from 30 s (3 steps) to 48 s (5 steps) on 16 vCPUs (AMD EPYC), summing to 3.3 min."]}}